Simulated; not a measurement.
{"formula": "TiO2", "space_group": "Pbcn", "property": "point defect", "of": {"defect": "S on O's site"}, "method": {"name": "HSE06 supercell at one k-point, with the atoms held where r²SCAN left them after a search in PBEsol, and corrected for its size", "program": "VASP 6.6.1, with our DFT code for the band gap and the permittivities, and pydefect 0.10.1 for the correction", "known_error": "This sort of defect wasn't checked systematically, but donors' levels deeper than 0.1 eV were 0.3 eV from measured ones on average, and anion vacancies' 0.5 eV."}, "notes": ["Charges from +4 to −2 were calculated, in a supercell of 96 atoms whose images lie 10.6 Å apart. There, at one mean-value k-point, away from Γ, VASP relaxed 23 defect structures with PBEsol, and then, with r²SCAN, the best at each charge that the defect held. A relaxation stops, often at its first step in the second functional, once it is predicted to gain under 4 meV more in the first or 8 meV in the second, and that gain is counted. One that runs out of steps may have up to 50 meV left. The size correction (after Kumagai and Oba) uses a static permittivity of 31 to 88 by axis.", "No charge more positive than +4 was calculated, though it may reach one, so a level may be missing. An electron that might trap itself beside it wasn't sought. Only the nearest neighbours are listed, so longer bonds may be left out.", "In such a compound of Ti, HSE06's gap may be too wide as well as too narrow, and the levels' depths err with it.", "The remaining notes are on the crystal's structure and ground state.", "A real form can lie above another if it is made at high pressure or temperature. DFT can also misrank two forms, as r²SCAN puts rutile above anatase, and hcp Co above bcc.", "In a wide-gap oxide of Ti, V, Nb, Ta, Mo or W, the gap in r²SCAN is typically 0 to 15% below the measured edge of absorption, by our tests."], "caution": "Some of these results are doubtful; see the notes after them.", "structure": {"cell": {"a": 4.545, "b": 5.513, "c": 4.894}, "sites": [["Ti", "4c", 0, 0.1757, 0.25], ["O", "8d", 0.2289, 0.1182, 0.5808]], "relaxed_in": "r²SCAN", "starting_structure": "a measured one from the Crystallography Open Database"}, "values": {"host_band_gap_eV": 4.19, "stable_charges": [4, 0], "further_charges_may_be_stable": true, "transition_levels": [{"charges": "+4/0", "above_valence_band_eV": 2.57, "below_conduction_band_eV": 1.62}]}, "ground_state": {"method": "r²SCAN", "program": "our DFT code", "energy_above_hull_meV_per_atom": 8, "magnetic_order": "none"}, "notes_on_the_results": {"notes": ["VASP then ran HSE06 on five of the defect's structures and on the perfect cell, with the atoms held. Those are the states that were stable in r²SCAN or might become so, and the hybrid hasn't tested any other charge. The valence-band top is the perfect cell's highest level, moved by r²SCAN's step from its k-point to the true top, and the gap of 4.2 eV is HSE06's by our DFT code.", "As the Fermi level rises through the gap, the defect's charge goes from +4 to 0. (+4/0) lies 2.57 eV above the valence-band top and 1.62 eV below the conduction-band bottom. It takes more than one electron at once (negative U), and there the charge +3 lies 1.18 eV higher, +2 lies 0.05 eV higher and +1 lies 0.60 eV higher. No negative state was found to be stable in the gap.", "Counting from the valence-band top, the study from r²SCAN's energies, in the same gap, has (+4/+2) at 2.30 eV; (+2/0) at 2.37 eV.", "At a charge of 0, it has 4 Ti at 2.27 to 2.71 Å and 4 O at 2.70 to 2.74 Å, where O had 3 Ti at 1.87 to 2.10 Å and 4 O at 2.58 to 2.90 Å, and lies 0.4 Å off the site. At a charge of +4, it has 2 O at 1.57 Å, where O had 3 Ti at 1.87 to 2.10 Å (of which 3 Ti are now 2.40 to 3.62 Å away), and lies 1.5 Å off the site, and one Ti atom has moved 1.3 Å away from the defect's site.", "At a charge of +2, HSE06 leaves a force of 0.8 eV/Å, net of any in the perfect cell, on an atom of a localised state that misses being stable by 0.05 eV, so that state might gain up to some tenths of an eV by relaxing.", "The remaining notes are on the crystal's structure and ground state.", "The crystal lies 8 meV per atom above another structure of this formula, a measured one (COD 7206075) in space group I4_1/amd."]}, "run_times": {"this_property": ["Our DFT code, r²SCAN single point (12 atoms, 72 k-points): 7 s on 4 vCPUs (AMD EPYC).", "Our DFT code, HSE06 single point with band energies (12 atoms, 54 k-points, bands at 4 k-points): 35 s on 16 vCPUs (AMD EPYC).", "Our DFT code, r²SCAN single point with band energies (12 atoms, 192 k-points, bands at 4 k-points): 8 s on 4 vCPUs (AMD EPYC).", "Our DFT code, r²SCAN DFPT Γ-point phonons, permittivity and Born charges with their ground state (12 atoms, 72 k-points, further k-points of its own for the field's response): 19 s on 16 vCPUs (AMD EPYC).", "pydefect, finite-size charge corrections, 28 runs: 2 to 4 s each on 4 vCPUs (AMD EPYC), summing to 70 s.", "Its runs, timed or not, include those on the perfect crystal, and the semilocal search for the defect's structures."]}}